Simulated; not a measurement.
{"property": "adsorption energy", "adsorbate": "Hf(NMe2)4", "adsorbate_name": "tetrakis(dimethylamido)hafnium", "adsorbate_formula": "C8H24HfN4", "surface": "bare amorphous InGaZnO₄", "series": ["Adsorption of compounds of Hf on bare amorphous InGaZnO₄, changing the ligands", "Adsorption of the compounds M(NMe2)4 on bare amorphous InGaZnO₄, changing the central atom M"], "definition": "The energy of the slab with one adsorbate, less those of the relaxed clean slab and the free adsorbate, so that a negative one means binding. It has no zero-point, thermal or spin–orbit term.", "method": "Plane-wave PAW DFT, with a dipole correction and Gaussian smearing of 0.01 eV, extrapolated to none. r²SCAN+rVV10 relaxed the slabs at a cutoff of 570 eV with the Γ point. rev-vdW-DF2, RPBE-D3, HSE06-D3 and ωB97M-V are self-consistent single points on those structures, at 510 eV (570 for ωB97M-V). D3 is the dftd3 library's, with zero damping for RPBE and Becke–Johnson damping for HSE06. The free adsorbate is in a box, at Γ, relaxed from a conformer that the learned potential OrbMol chose. The DFT code's cutoffs are the middle of a smooth edge, and its single points have its search for lower electronic states. The slab's runs have no spin, and that with the adsorbate was tested for a magnetic state.", "slab": "The slab was cut from a glass that the learned potential PET-MAD-S 1.6 quenched from the melt, and that r²SCAN+rVV10 relaxed to zero stress. Its lower part is held, and carries three split water molecules. That potential placed the water, and annealed the slab, and r²SCAN+rVV10 then chose among several forms. Its cell has 51 O, 12 Zn, 12 In, 12 Ga and 6 H, and one adsorbate on one side, which is 0.86 per nm².", "search": "The learned potential PET-MAD with D3 and another learned potential proposed poses from 240 starts and 48 further moves. DFT took a few steps in 10 trials, and went on to relax 4. The search was for the whole molecule, and didn't look for its reactions, whose products may lie much lower. Starts were put in contact, so a barrier may lie between the gas and a structure here.", "known_errors": "Against 25 measured energies of small molecules on bare MgO, TiO₂ and ZnO, r²SCAN+rVV10 passed our check. It missed them by 0.12 eV on average (20% of their mean), always binding too strongly, and changes between like cases by 0.08 eV (23%). The other methods' errors in the energies were 9% in rev-vdW-DF2, 17% in RPBE-D3, 24% in HSE06-D3 and 19% in ωB97M-V. None of those adsorbates had Hf, so this case counts as unchecked. In 76 adsorptions of molecules on silicon and, less often, its oxide and nitride, mostly weak ones, the mean differences from our values corrected to CCSD(T) were 8% (0.05 eV) for r²SCAN+rVV10, 10% for rev-vdW-DF2, 12% for ωB97M-V, 15% for RPBE-D3 and 17% for HSE06-D3. In 70 random cases, two searches that were at least as thorough as this one differed by over 0.05 eV in five (by up to 1.2 eV, or about 50%), and in a sixth only one of them found a minimum with the molecule whole. So a lower structure is missed in a few per cent or more. In 25 cases, 1.3 to 2 times the area moved the energy by 0.02 eV on average (1%), and 0.19 at most. In 27 cases on nine crystalline faces, a slab half as thick again moved it by 0.01 eV on average (1%) and 0.08 at most, but on rutile TiO₂(110) the thickness moved it by up to 0.3 eV (12%). ", "notes": ["This is one patch of 1.2 nm² of one glass, whose sites differ from each other and from other patches'."], "doubts": ["Some of these results are doubtful; see the notes after them."], "adsorption_energy_eV": {"r²SCAN+rVV10": -4.4, "rev-vdW-DF2": -3.55, "RPBE-D3": -3.37, "HSE06-D3": -4.24, "ωB97M-V": -4.64}, "agreement": "The 5 functionals agree on the sign. They span 1.27 eV, or 29% of r²SCAN+rVV10's value.", "in_r²SCAN+rVV10": {"geometry": {"about": "A bond here is a distance within 0.4 Å of the sum of two covalent radii, or 0.3 Å with H.", "binding": "Its Hf is bonded to 2 O of the surface; 1 of its N is bonded to 1 In of the surface; 1 of its N is bonded to 1 Zn of the surface; 1 of its N is bonded to 1 Ga of the surface.", "bonds_to_the_surface": {"adsorbate Hf (which had bonds to 4 N) to surface O (which had bonds to 1 Ga and 1 In)": {"ang": [2.03], "bond_index_ICOBI": [0.74]}, "adsorbate Hf (which had bonds to 4 N) to surface O (which had bonds to 1 Ga, 1 In and 1 Zn)": {"ang": [2.27], "bond_index_ICOBI": [0.39]}, "adsorbate N (which had bonds to 2 C and 1 Hf) to surface In (which had bonds to 4 O)": {"ang": [2.2], "bond_index_ICOBI": [0.48]}, "adsorbate N (which had bonds to 2 C and 1 Hf) to surface Zn (which had bonds to 3 O)": {"ang": [2.05], "bond_index_ICOBI": [0.27]}, "adsorbate N (which had bonds to 2 C and 1 Hf) to surface Ga (which had bonds to 4 O)": {"ang": [2.05], "bond_index_ICOBI": [0.51]}}, "height_of_its_lowest_N_over_the_outermost_O_ang": 0.27, "its_most_changed_bonds_free_and_adsorbed_ang": {"Hf–N": [[2.035, 2.406], [2.034, 2.294], [2.034, 2.271], [2.034, 2.046]], "C–N": [[1.449, 1.486], [1.445, 1.48], [1.449, 1.479], [1.445, 1.469]], "C–H": [[1.096, 1.084], [1.101, 1.094], [1.101, 1.095], [1.096, 1.09]]}, "largest_move_in_the_slab_but_for_H_ang": {"O": 0.57}, "shortest_distance_to_its_periodic_images_ang": 3.3}, "parts_of_the_energy_eV": {"straining_the_slab": 1.84, "straining_the_adsorbate": 3.68, "between_its_periodic_images_without_the_slab": -0.04, "joining_the_two_in_those_shapes": -9.88}, "rVV10's_term_within_the_whole_eV": -1.11, "bader_charges_e": {"net_on_the_adsorbate's_atoms": 0.31, "at_its_closest_bonds_before_and_after": {"surface O (which had bonds to 1 Ga and 1 In)": [-1.18, -1.31], "adsorbate Hf (which had bonds to 4 N)": [2.4, 2.6], "surface O (which had bonds to 1 Ga, 1 In and 1 Zn)": [-1.27, -1.35], "surface In (which had bonds to 4 O)": [1.84, 1.85]}}, "dipole_of_the_free_adsorbate_debye": 0.01, "shift_of_the_vacuum_level_on_adsorption_eV": -1.49, "other_relaxed_structures": [{"binding": "Its Hf is bonded to 1 O of the surface; 1 of its N is bonded to 1 Ga of the surface; 1 of its N is bonded to 1 Zn of the surface. Within the slab 1 Ga–O bond opened.", "closest_bonds": ["adsorbate Hf (which had bonds to 4 N) to surface O (which had bonds to 2 Ga), 1.94 Å", "adsorbate N (which had bonds to 2 C and 1 Hf) to surface Ga (which had bonds to 4 O), 1.90 Å"], "energy_from_the_same_zero_eV": -4.16}], "structure": {"about": "In Å, from the slab's nearest atom, with z along the outward normal.", "cell_ang": [[10.829, 0.0, 0.0], [0.318, 10.751, 0.0], [0.0, 0.0, 35.0]], "adsorbate": ["Hf -0.96 -1.65 0.70", "C -4.12 -1.30 0.61", "N -2.91 -0.52 0.27", "C -3.09 0.80 0.90", "H -4.13 -1.51 1.69", "H -5.03 -0.74 0.37", "H -4.16 -2.23 0.04", "H -3.91 1.36 0.43", "H -2.17 1.39 0.85", "H -3.34 0.68 1.96", "C -0.50 -4.90 1.03", "N -1.48 -3.86 0.73", "C -2.69 -4.21 1.53", "H -0.93 -5.90 0.88", "H 0.39 -4.79 0.40", "H -0.16 -4.85 2.07", "H -3.46 -3.45 1.44", "H -2.43 -4.31 2.58", "H -3.10 -5.16 1.19", "C 1.86 -1.17 2.09", "N 1.40 -2.04 0.98", "C 2.23 -3.24 1.04", "H 1.37 -0.20 2.07", "H 2.95 -1.00 2.01", "H 1.66 -1.64 3.06", "H 2.08 -3.89 0.17", "H 3.30 -2.97 1.05", "H 2.04 -3.84 1.94", "C -1.07 0.08 3.32", "N -1.11 -1.23 2.70", "C -1.05 -2.26 3.71", "H -0.96 0.87 2.57", "H -1.97 0.29 3.92", "H -0.20 0.16 4.00", "H -0.85 -3.24 3.28", "H -0.25 -2.05 4.43", "H -1.99 -2.33 4.29"], "nearest_atoms_of_the_slab": ["O 0.00 0.00 0.00", "Zn -1.89 -3.87 -1.28", "Ga -2.72 -0.49 -1.77", "In 1.85 -0.91 -0.85", "O -3.79 -6.72 -0.22", "O -1.46 -1.94 -1.50", "O -7.06 -0.38 -0.71", "Zn 0.48 -6.53 -1.30", "O -0.74 -7.76 -0.70", "Zn 1.41 -4.23 -2.19", "O 2.16 -5.83 -1.42", "O -3.75 -3.90 -1.88", "Ga -2.27 3.05 -1.17", "O -2.02 1.29 -1.78", "O -4.44 -0.93 -2.26", "O -0.56 -5.04 -2.24", "O 1.23 -2.37 -2.18", "Ga -0.21 1.25 -1.31", "Ga -6.27 -0.57 -2.30", "Ga -4.21 -5.65 -1.67", "In -4.52 -2.64 -3.48"]}}, "orbital_levels_from_the_vacuum_eV": {"about": "A thin slab's edges differ from a thick crystal's, and may be those of either face. An empty level within 1.2 eV of the vacuum is left out.", "r²SCAN+rVV10": {"clean_slab_over_the_whole_zone": {"highest_filled": -7.22, "lowest_empty": -5.28}, "free_adsorbate": {"highest_filled": -4.74}, "with_the_adsorbate_on_the_mesh": {"highest_filled": -4.95, "lowest_empty": -3.78, "shares_of_those_on_the_adsorbate": [0.94, 0.03]}}, "HSE06": {"clean_slab_over_the_whole_zone": {"highest_filled": -8.01, "lowest_empty": -4.99}, "free_adsorbate": {"highest_filled": -5.38}, "with_the_adsorbate_on_the_mesh": {"highest_filled": -5.55, "lowest_empty": -3.5, "shares_of_those_on_the_adsorbate": [0.95, 0.02]}}}, "notes_on_the_results": {"doubts": ["It counts as whole, but has 1 Hf–N bond stretched by over 18%, and so has gone part of the way to a reaction."]}, "runs_below": "They are those on the slab with its adsorbate, and any that ran out of memory. The references' had like inputs, and are left out with their warnings. The first steps were stopped after six on purpose, which the DFT code can call a failure.", "run_times": ["run in the DFT code that needed more memory, 3 runs: 73 to 220 s each on 8 vCPUs (AMD EPYC).", "relaxations with a learned potential, and not DFT (130 atoms): 59 s on one shared H100.", "search for poses with the learned potential PET-MAD-S 1.6.0 and D3 (130 atoms): 2,130 s on 16 vCPUs (AMD EPYC).", "r²SCAN+rVV10 first steps from several poses in the DFT code, 3 runs (130 atoms): 296 to 561 s each on 8 vCPUs (AMD EPYC).", "r²SCAN+rVV10 relaxation, 4 runs (130 atoms): 48 to 563 s each on 8 vCPUs (AMD EPYC).", "r²SCAN+rVV10 single point, 2 runs (130 atoms): 127 to 179 s each on 16 vCPUs (AMD EPYC).", "rev-vdW-DF2 and RPBE single points (130 atoms): 71 s on 8 vCPUs (AMD EPYC).", "HSE06 single point (130 atoms): 15 s on one H200.", "ωB97M-V single point (130 atoms): 22 s on one H200."]}